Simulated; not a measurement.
{"formula": "Li3NpS3", "space_group": "R-3", "property": "effective masses", "method": {"name": "r²SCAN without spin–orbit coupling or phonons, as the bare bands' conductivity masses, averaged over each edge's carriers at 300 K", "program": "The DFT code and BoltzTraP2 26.3.1"}, "notes": ["A carrier's mass is the harmonic mean over directions.", "The distance to the next band is the least at one k-point, among the states within 0.1 eV of the edge.", "The masses are averaged over magnetic domains.", "The moments are held in their order, which a real crystal may have lost at 300 K. Another order, even of nearly the same energy, can halve or double a heavy mass.", "In reality an actinide's 5f bands are much changed by spin–orbit coupling and by correlation, which are left out, so the figures for any edge that is made of them are only a rough guide.", "The remaining notes are on the crystal's structure and ground state.", "A partly filled 5f shell has several states in r²SCAN, and a calculation can end in one that is up to 0.1 eV per atom above the lowest, with another gap and another ranking of the magnetic orders.", "The ground state's moments on neptunium are the spins alone, without the orbital moments that spin–orbit coupling brings. The real moments on neptunium, and their order, may be quite different, or they may vanish.", "r²SCAN puts the filled 5f levels of neptunium too high and the empty ones too low, so the real gap may be much wider than r²SCAN's.", "With spin–orbit coupling a gap in r²SCAN is usually too narrow, so it needn't be nearer the real one than the gap without.", "r²SCAN can choose the wrong magnetic order, or give one to a crystal that really has none."], "caution": "Some of these results are doubtful; see the notes after them.", "values": {"electron_mass_mₑ": 9.6, "electron_masses_by_direction_mₑ": {"in the ab plane": 7.1, "along c": 31}, "electron_density_of_states_mass_mₑ": 9.9, "effective_density_of_conduction_states_at_300_K_per_cm3": 7.8e+20, "distance_to_the_next_conduction_band_of_its_spin_eV": 0.0, "hole_mass_mₑ": 7.9, "hole_masses_by_direction_mₑ": {"in the ab plane": 6.8, "along c": 12}, "hole_density_of_states_mass_mₑ": 6.6, "effective_density_of_valence_states_at_300_K_per_cm3": 4.3e+20, "distance_to_the_next_valence_band_of_its_spin_eV": 0.08}, "structure": {"cell": {"a": 7.074, "c": 19.735}, "sites": [["Li", "18f", 0.01, 0.3066, 0.1228], ["Np", "6c", 0, 0, 0.3335], ["S", "18f", 0.0039, 0.363, 0.9145]], "relaxed_in": "r²SCAN", "starting_structure": "a calculated one from the Alexandria database"}, "ground_state": {"method": "r²SCAN", "program": "dft", "energy_above_hull_meV_per_atom": 34, "magnetic_order": "antiferromagnetic"}, "notes_on_the_results": {"notes": ["The gap of these bands, 1.44 eV, is well under HSE06's, 2.54, so their edges may be other states than the real ones, or have other shapes.", "The magnetic cell is twice as large as the crystal's primitive cell. That folds the bands, so the next band can be the same one, brought from another wavevector."], "on_the_method": {"known_error": "We have no test on magnets or on bands as narrow as its electrons' and holes', whose masses depend strongly on the functional, and whose real carriers often hop as small polarons."}}, "run_times": {"this_property": ["r²SCAN single point with band energies, 6 runs (28 atoms, 72 k-points, spin-polarised): from 9.4 min (bands at 1 k-point) to 14 min (bands at 299 k-points) on 16 vCPUs (Intel Xeon), summing to 72 min.", "BoltzTraP2, band interpolation and Boltzmann transport (28 atoms, 32 bands, 336 irreducible k-points): 16 s on 4 vCPUs (Intel Xeon).", "Together these used 19 vCPU-hours."]}}